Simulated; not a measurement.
{"formula": "MoF3", "space_group": "Pm-3m", "property": "orbital make-up of the electronic states", "method": {"name": "r²SCAN+U (U = 2.7 eV on Mo), with Löwdin's projections of the states", "program": "our DFT code", "known_error": "In our tests on eleven compounds of Cr to Ni, VASP's U, which acts on other orbitals than our DFT code's, gave the d states 1 to 9 points more of the valence edge, in one made the lowest empty state another band's, and moved the d states' centre up by up to 0.4 eV and the anion's p down by up to 0.6 in the five where those were compared, while another choice of orbitals often changes a share by 10 to 60% of itself."}, "notes": ["Our DFT code projects the states on free atoms' orbitals, made orthogonal by Löwdin's method, and our own script averages over energy, so counts and shares are approximate.", "A shell's centre is the mean energy of the middle 80% of its filled states, over all its element's atoms, and its marks are the means around their 10% and 90% points. Its count includes its share of the bonds, so a formally empty shell has one too.", "What a shell has below the lowest energy that is counted, as in the 2s bands of N, O and F, is left out, so its count can be short.", "Energies are from the valence-band top, and states are counted down to −12 eV. A shell may have gaps between its marks, so its centre is a mean and needn't be a level. Weight in a distant band can pull a mark far out, and the centre too.", "The U lowers the filled states of the shell that it acts on and raises the empty ones, so these figures depend on its size.", "The shares of the highest filled and the lowest empty state are means over any states that are degenerate with them. Those within 0.3 eV can differ, since a flatter band nearby can outweigh that state.", "The rest of the states lies in shells that aren't named, such as most elements' outer s, or in no orbital, as between the atoms. Most metals' empty p shells aren't projected on, so their neighbours' counts and shares take in part of that weight.", "The remaining notes are on the crystal's structure and ground state.", "A real form can lie above another if it is made at high pressure or temperature. DFT can also misrank two forms, as r²SCAN puts rutile above anatase, and hcp Co above bcc.", "The gap in r²SCAN+U may be too narrow, but a U on Mo or W can also open a gap in a crystal that is really a metal.", "r²SCAN+U can choose the wrong magnetic order, or give one to a crystal that really has none."], "values": {"filled_shells": {"Mo 4d": {"electrons_per_atom": 3.8, "centre_eV": -2.36, "lower_mark_eV": -6.2, "upper_mark_eV": -0.1}, "F 2p": {"electrons_per_atom": 5.6, "centre_eV": -4.54, "lower_mark_eV": -6.3, "upper_mark_eV": -2.9}}, "shares_within_0.3_eV_of_the_valence_band_top_percent": {"Mo 4d": 69, "F 2p": 28, "the rest": 2}, "shares_within_0.3_eV_of_the_conduction_band_bottom_percent": {"Mo 4d": 83, "F 2p": 3, "the rest": 14}, "shares_of_the_highest_filled_state_percent": {"Mo 4d": 67, "F 2p": 32, "the rest": 1}, "shares_of_the_lowest_empty_state_percent": {"Mo 4d": 84, "F 2p": 1, "the rest": 15}}, "structure": {"cell": {"a": 4.11}, "sites": [["Mo", "1a", 0, 0, 0], ["F", "3d", 0.5, 0, 0]], "relaxed_in": "r²SCAN+U (U = 2.7 eV on Mo)", "starting_structure": "a calculated one from the Materials Project"}, "ground_state": {"method": "r²SCAN+U", "program": "our DFT code", "energy_above_hull_meV_per_atom": 28, "magnetic_order": "antiferromagnetic"}, "notes_on_the_results": {"notes": ["The remaining notes are on the crystal's structure and ground state.", "The crystal lies 28 meV per atom above another structure of this formula, a measured one (COD 4124659) in space group R-3c."]}, "run_times": {"this_property": ["Our DFT code, r²SCAN+U single point with density of states (8 atoms, 6×6×6 k-mesh, 12×12×12 k-mesh for the density of states, spin-polarised): 8 s on 16 vCPUs (AMD EPYC)."]}}